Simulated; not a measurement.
{"formula": "TiPd14Cu", "space_group": "P4/mmm", "property": "Bader charges", "method": {"name": "r²SCAN, with Bader's analysis of the density", "program": "our DFT code", "known_error": "In our tests on over 100 crystals, our DFT code's and VASP's mean charges of an element differed by 0.01 e in the median, and by about 0.3 e at most, in perchlorates, where our DFT code's match a calculation with all the electrons."}, "notes": ["Sites are numbered by element in the order of the structure's list, and are given only where an element's atoms differ by 0.05 e or more.", "A Bader charge is not an oxidation state: in a salt it's usually smaller, and in an alloy it also counts how the atoms share the space.", "Our own script averages the atoms' charges, and gives any maximum of the density on a bond between two like atoms of a non-metal or metalloid to those atoms.", "Electrons between the atoms, as in an electride, count as an atom's unless the density has a maximum there."], "values": {"mean_charges_e": {"Ti": 1.62, "Pd": -0.14, "Cu": 0.32}, "charges_of_unlike_sites_e": {"Pd1": 0.0, "Pd2": -0.06, "Pd3": -0.05, "Pd4": -0.24, "Pd5": -0.16}, "mean_basin_volumes_Å3": {"Ti": 9.3, "Pd": 15.3, "Cu": 11.2}}, "structure": {"cell": {"a": 5.515, "c": 7.736}, "sites": [["Ti", "1a", 0, 0, 0], ["Pd", "1b", 0, 0, 0.5], ["Pd", "1d", 0.5, 0.5, 0.5], ["Pd", "2e", 0, 0.5, 0.5], ["Pd", "2f", 0, 0.5, 0], ["Pd", "8r", 0.2487, 0.2487, 0.2421], ["Cu", "1c", 0.5, 0.5, 0]], "relaxed_in": "r²SCAN", "starting_structure": "a calculated one from the Alexandria database"}, "ground_state": {"method": "r²SCAN", "program": "our DFT code", "energy_above_hull_meV_per_atom": 15, "magnetic_order": "none"}, "run_times": {"this_property": ["Our DFT code, r²SCAN single point with Bader charges (16 atoms, 864 k-points): 46 s on 16 vCPUs (AMD EPYC)."]}}